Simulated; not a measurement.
{"formula": "TiPt6Zn5", "space_group": "C2/m", "property": "orbital make-up of the electronic states", "method": {"name": "r²SCAN, with Löwdin's projections of the states", "program": "our DFT code", "known_error": "In our tests on 61 crystals, our DFT code and VASP agreed within 0.05 eV on a centre and 1 point on a share nine times in ten, but another choice of orbitals often changes a share by 10 to 60% of itself, and typically moves a centre by 0.1 eV, or by 0.3 for an early metal's d and 0.7 for a metal's p."}, "notes": ["Our DFT code projects the states on free atoms' orbitals, made orthogonal by Löwdin's method, and our own script averages over energy, so counts and shares are approximate.", "A shell's centre is the mean energy of the middle 80% of its filled states, over all its element's atoms, and its marks are the means around their 10% and 90% points. Its count includes its share of the bonds, so a formally empty shell has one too.", "In our tests against measurement (in arXiv:1505.05245 and arXiv:2007.11150), r²SCAN put the d states of Zn and Cd 1.6 to 3.2 eV too high.", "Energies are from the Fermi level, and states are counted down to −12 eV, or −17 for Ti 3d and Zn 3d. A shell may have gaps between its marks, so its centre is a mean and needn't be a level. Weight in a distant band can pull a mark far out, and the centre too.", "Densities of states are of both spins, and are converged to about 5%, except beside narrow peaks and in dips. Those at the Fermi level are averaged over about 0.1 eV, so beside a steep edge they take in its tail.", "These states are calculated without spin–orbit coupling, which would split Pt 5d."], "caution": "Some of these results are doubtful; see the notes after them.", "values": {"filled_shells": {"Ti 3d": {"electrons_per_atom": 2.9, "centre_eV": -3.15, "lower_mark_eV": -6.2, "upper_mark_eV": -0.4}, "Pt 5d": {"electrons_per_atom": 9.2, "centre_eV": -3.79, "lower_mark_eV": -6.3, "upper_mark_eV": -2.0}, "Zn 3d": {"electrons_per_atom": 10.0, "centre_eV": -7.63, "lower_mark_eV": -8.1, "upper_mark_eV": -6.5}}, "states_at_the_fermi_level_per_eV_per_atom": 0.24, "mean_states_per_eV_per_atom_in_ranges_from_the_fermi_level": {"−1.5 to 0 eV": 0.29, "−0.3 to 0 eV": 0.23, "0 to 0.3 eV": 0.28, "0 to 1.5 eV": 0.52}, "shares_at_the_fermi_level_percent": {"Pt 5d": 27, "Ti 3d": 25, "Zn 3d": 1, "the rest": 46}, "states_at_the_fermi_level_per_eV_per_atom_of_its_element": {"Ti 3d": 0.74, "Pt 5d": 0.13, "Zn 3d": 0.008}}, "structure": {"cell": {"a": 13.408, "b": 5.683, "c": 4.558, "beta": 96.86}, "sites": [["Ti", "2a", 0, 0, 0], ["Pt", "4h", 0, 0.2524, 0.5], ["Pt", "8j", 0.1653, 0.2512, 0.1527], ["Zn", "2b", 0, 0.5, 0], ["Zn", "4i", 0.1657, 0, 0.6514], ["Zn", "4i", 0.3309, 0, 0.3446]], "relaxed_in": "r²SCAN", "starting_structure": "a calculated one from the Alexandria database"}, "ground_state": {"method": "r²SCAN", "program": "our DFT code", "energy_above_hull_meV_per_atom": 3, "magnetic_order": "none"}, "notes_on_the_results": {"notes": ["Within 1.5 eV of the Fermi level the density of states, per eV and atom and averaged over about 0.1 eV, is highest (0.79) at +1.40 eV. Within 1.5 eV of the Fermi level it is lowest (0.22) at −0.20 eV.", "The rest of the states lies in shells that aren't named, such as most elements' outer s, or in no orbital, as between the atoms. At the Fermi level it is so large that the named shells are a poor description. Most metals' empty p shells aren't projected on, so their neighbours' counts and shares take in part of that weight."]}, "run_times": {"this_property": ["Our DFT code, r²SCAN single point with density of states (12 atoms, 392 k-points, 2,535-point k-mesh for the density of states): 58 s on 16 vCPUs (AMD EPYC)."]}}